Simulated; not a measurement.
{"formula": "Ba3ThSe7", "space_group": "Imm2", "property": "relaxed structure and ground state", "method": {"name": "LDA", "program": "dft", "in_general": "The crystal is relaxed with density functional theory in a plane-wave PAW code, using LDA, the local density approximation, with spin. DFT starts from a learned potential's guess (PET-MAD or PET-OMat) where that lies near the starting structure, and from the starting structure too where the guess goes far. A few collinear magnetic orders are tried wherever a moment survives, and the relaxation keeps the starting symmetry unless such an order lowers it. All this is at 0 K, for perfectly ordered crystals, without zero-point energy, spin–orbit coupling, a Hubbard U or long-range dispersion forces.", "caveats": ["Its PAW files were made for PBE, and in tests two programs' LDA formation energies typically differed by 0.01 eV per atom, and by 0.02 in oxides."]}, "notes": ["Thorium has no stable isotope, so this crystal is radioactive."], "values": {"volume_Å3_per_atom": 29.63, "density_g_per_cm3": 6.1, "formation_energy_eV_per_atom": -1.677, "band_gap_eV": 0.68, "least_direct_gap_eV": 0.69, "magnetic_order": "none"}, "structure": {"cell": {"a": 5.711, "b": 12.244, "c": 9.322}, "sites": [["Ba", "2a", 0, 0, 0], ["Ba", "4d", 0, 0.2611, 0.2895], ["Th", "2b", 0, 0.5, 0.9057], ["Se", "2a", 0, 0, 0.3507], ["Se", "4c", 0.2915, 0, 0.6981], ["Se", "4d", 0, 0.2649, 0.9453], ["Se", "4d", 0, 0.403, 0.6096]], "relaxed_in": "LDA", "starting_structure": "a calculated one from the Materials Project", "before_relaxation": {"space_group": "Imm2", "cell": {"a": 5.867, "b": 12.618, "c": 9.625}, "sites": [["Ba", "2a", 0, 0, 0], ["Ba", "4d", 0, 0.2606, 0.2925], ["Th", "2b", 0, 0.5, 0.9085], ["Se", "2a", 0, 0, 0.35], ["Se", "4c", 0.2969, 0, 0.6985], ["Se", "4d", 0, 0.268, 0.9487], ["Se", "4d", 0, 0.4057, 0.614]]}}, "notes_on_the_results": {"notes": ["Relaxed Ba₃ThSe₇: space group Imm2, 11 atoms in the primitive cell, 29.63 Å³ per atom, 6.10 g/cm³", "Neighbours: Ba1 has 9 Se (4 at 3.26, 3 at 3.27 and 2 at 3.28 Å). Ba2 has 9 Se (7 at 3.21 to 3.45 and 2 at 3.87 Å). Th has 8 Se (4 at 2.90, 2 at 2.97 and 2 at 3.00 Å). Se1 has 2 Th at 2.90 Å (160° apart) and 3 Ba (2 at 3.25 and 1 at 3.27 Å). Se2 has 1 Se at 2.38 Å, 1 Th at 2.97 Å and 3 Ba at 3.27 Å. Se3 has 1 Th at 2.90 Å and 4 Ba (1 at 3.21, 2 at 3.22 and 1 at 3.28 Å). Se4 has 1 Se at 2.37 Å, 1 Th at 3.00 Å and 5 Ba (2 at 3.26, 1 at 3.45 and 2 at 3.87 Å).", "Formation energy: −1.677 eV per atom, from bcc Ba (space group Im-3m), fcc Th (space group Fm-3m) and trigonal Se (space group P3_121).", "Magnetism: no moments survive from a start with parallel spins.", "Band gap (LDA): 0.68 eV, indirect, from a point near k = (0.54, 0, 0) to the zone-boundary point k = (0.5, 0.5, 0). At their nearest, the two edges' k-points lie 0.26 Å⁻¹ apart. The least direct gap is 0.69 eV, at a point near k = (0.5, 0.06, 0). Here k is in the reciprocal axes of the conventional cell."]}, "run_times": {"this_calculation": ["LDA single point, 3 runs (11 atoms): from 10 s (32 k-points, spin-polarised) to 38 s (192 k-points) on 4 vCPUs, summing to 62 s.", "LDA relaxation (11 atoms, 72 k-points, 6 steps): 40 s on 4 vCPUs (Intel Xeon).", "LDA single point with band energies, 3 runs (11 atoms, 80 k-points): from 13 s (bands at 25 k-points) to 23 s (bands at 77 k-points) on 4 vCPUs (AMD EPYC), summing to 51 s.", "Together these used 10 vCPU-minutes."]}}